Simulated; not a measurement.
{"formula": "Ti2FeRhSb2", "space_group": "R3m", "property": "magnetic ground state among collinear orders", "method": {"name": "r²SCAN", "program": "dft", "known_error": "On metals of V to Ni other than oxides and halides in our tests, it told rightly whether a magnet has a net moment or is an antiferromagnet in 82 of 96, made strong magnets' net moments 14% too large on average, and gave moments to 13 of 22 that have no magnetic order. Its competing phases and elements may have used any of our builds. Put on one zero, their energies agreed within 0.13 meV per atom in nine of ten, but about one magnetic run in fifty ended in another state."}, "notes": ["The moments are spins alone, and a site's is that within a sphere whose radius is about 0.4 of its atom's shortest bond.", "A label such as Ti1 counts that element's sites, in the structure's order.", "The values with spin–orbit coupling rest on a further run, with no atom moved and the spins started along c. All the others leave it out.", "r²SCAN puts the magnetic metals Cr, Fe and Co too low in energy beside many of their compounds, so one that has been made can seem unstable, most of all where that element is among its competing phases.", "Plain r²SCAN's moments in the antiferromagnetic metals that we tested were about right where the measured ones are large, but 1 to 2 μB too high where those are about 2 μB or less. Plain r²SCAN also gives moments, small or large, to many metals that have no magnetic order."], "caution": "Some of these results are doubtful; see the notes after them.", "structure": {"cell": {"a": 4.254, "c": 21.157}, "sites": [["Ti", "3a", 0, 0, 0], ["Ti", "3a", 0, 0, 0.4957], ["Fe", "3a", 0, 0, 0.1232], ["Rh", "3a", 0, 0, 0.6246], ["Sb", "3a", 0, 0, 0.2437], ["Sb", "3a", 0, 0, 0.7498]], "relaxed_in": "r²SCAN", "starting_structure": "a calculated one, made by putting other elements into a structure from the Materials Project or the Crystallography Open Database and relaxing it with the learned potential PET-OMat"}, "values": {"magnetic_order": "antiferromagnetic", "kind_of_order_is_decided_in_this_method": true, "net_moment_μB_per_formula_unit": 0.0, "site_moments_μB": {"Ti1": [0.43, -0.43], "Ti2": [0.67, -0.67], "Fe": [1.93, -1.93], "Rh": [0.05, -0.05]}, "with_spin_orbit": {"sizes_of_spin_moments_μB": {"Ti": {"from": 0.42, "to": 0.67}, "Fe": 1.93}}, "without_it_on_the_same_k_points": {"sizes_of_spin_moments_μB": {"Ti": {"from": 0.42, "to": 0.67}, "Fe": 1.93}}, "list_of_orders": [{"order": "the ground state's order (spins opposed in all of the Fe–Ti2 pairs at 2.60 Å, all at 4.99 Å and none at 6.67 Å)", "energy_meV_per_magnetic_atom": -7.7}, {"order": "spins opposed in all of the Fe–Ti2 pairs at 2.60 Å, all at 4.99 Å and half at 6.67 Å", "energy_meV_per_magnetic_atom": -2.3}, {"order": "parallel spins on Fe with Ti2 opposed", "energy_meV_per_magnetic_atom": 0}, {"order": "spins opposed in 5/6 of the Fe–Ti2 pairs at 2.60 Å, half at 4.99 Å and 2/3 at 6.67 Å (0.3 to 0.7 μB on Ti)", "energy_meV_per_magnetic_atom": 30}]}, "ground_state": {"method": "r²SCAN", "program": "dft", "energy_above_hull_meV_per_atom": 21}, "notes_on_the_results": {"notes": ["By their coarse meshes of k-points, the list's energies can be several meV off.", "Spins are parallel out to 7.37 Å, and opposed in all of the Fe–Fe pairs at 7.47 Å and in none at 8.51 Å. The spins form alternating (001) layers, 7.1 Å apart.", "This is the lowest state found from 13 collinear starts. The list's distances and energies, per Fe, are from rougher runs with fewer k-points, on the structure relaxed from parallel spins. With the two compared states relaxed and with the full k-points, this state lies 9.0 meV per Fe below the state whose large Fe spins are parallel. The list leaves out further states, from +67 up."]}}